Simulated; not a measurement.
{"formula": "Na3Ce3SnS8", "space_group": "R-3m", "property": "magnetic ground state among collinear orders", "method": {"name": "r²SCAN+rVV10", "program": "dft", "known_error": "On compounds of Ce, Yb and the actinides in our tests, it told rightly whether a magnet has a net moment or is an antiferromagnet in 29 of 41, and gave moments to 30 of 43 that have no magnetic order. Its competing phases and elements may have used any of our builds. Put on one zero, their energies agreed within 0.13 meV per atom in nine of ten, but about one magnetic run in fifty ended in another state."}, "notes": ["The moments are spins alone, and a site's is that within a sphere whose radius is about 0.4 of its atom's shortest bond.", "The values with spin–orbit coupling rest on a further run, with no atom moved and the spins started along c. All the others leave it out. A small change in Ce's spin doesn't show that the coupling matters little.", "r²SCAN leaves the 4f electron of trivalent Ce at the Fermi level, which can make an insulator a metal. A partly filled 4f shell has several states in r²SCAN, and a calculation can end in one that is up to 0.1 eV per atom above the lowest.", "r²SCAN+rVV10 can give a metal moments that are too large, or that the real one lacks, and can choose the wrong order.", "The moment on Ce is the spin alone, without the orbital moment, which opposes the spin and is usually larger."], "caution": "Some of these results are doubtful; see the notes after them.", "values": {"magnetic_order": "antiferromagnetic", "kind_of_order_is_decided_in_this_method": false, "net_moment_μB_per_formula_unit": 0.0, "site_moments_μB": {"Ce": [0.88, -0.88]}, "with_spin_orbit": {"sizes_of_spin_moments_μB": {"Ce": 0.89}}, "without_it_on_the_same_k_points": {"sizes_of_spin_moments_μB": {"Ce": {"from": 0.81, "to": 0.91}}}, "list_of_orders": [{"order": "the ground state's order (spins opposed in 2/3 of the Ce–Ce pairs at 4.07 Å, 1/3 at 6.96 Å and 1/3 at 7.05 Å)", "energy_meV_per_magnetic_atom": -114}, {"order": "spins opposed in 2/3 of the Ce–Ce pairs at 4.07 Å, 2/3 at 6.96 Å and 1/3 at 7.05 Å", "energy_meV_per_magnetic_atom": -114}, {"order": "spins opposed in 2/3 of the Ce–Ce pairs at 4.07 Å, 1/3 at 6.96 Å and 2/3 at 7.05 Å", "energy_meV_per_magnetic_atom": -114}, {"order": "spins opposed in 2/3 of the Ce–Ce pairs at 4.07 Å, 2/3 at 6.96 Å and 2/3 at 7.05 Å", "energy_meV_per_magnetic_atom": -111}, {"order": "parallel spins", "energy_meV_per_magnetic_atom": 0}]}, "structure": {"cell": {"a": 8.138, "c": 19.667}, "sites": [["Na", "9d", 0.5, 0, 0.5], ["Ce", "9e", 0.5, 0, 0], ["Sn", "3a", 0, 0, 0], ["S", "6c", 0, 0, 0.2543], ["S", "18h", 0.1781, 0.8219, 0.5915]], "relaxed_in": "r²SCAN+rVV10", "starting_structure": "a calculated one from the Alexandria database"}, "ground_state": {"method": "r²SCAN+rVV10", "program": "dft", "energy_above_hull_meV_per_atom": 48}, "notes_on_the_results": {"notes": ["By their coarse meshes of k-points, the list's energies can be several meV off.", "The magnetic order is undecided, since the lowest states are too close to rank with confidence. One of them has a net moment of 0.9 μB per formula unit, and the values are for another. Spins are opposed in 2/3 of the Ce–Ce pairs at 4.07 Å. The spins form (110) layers 2.0 Å apart, two up and two down.", "This is the lowest state found from seven collinear starts. The list's distances and energies, per Ce, are from rougher runs with fewer k-points, on the structure relaxed from parallel spins. With the two compared states relaxed and with the full k-points, this state lies 113 meV per Ce below parallel spins. The list leaves out further states, from −0.6 up.", "In our runs on such 4f spins, the parallel order and the best opposed one mostly lie within a few meV, so a difference this large probably comes from another filling of the 4f orbitals. So the order is in doubt."]}}